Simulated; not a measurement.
{"formula": "Cs3La3HfS8", "space_group": "R-3m", "property": "electric field gradients and quadrupole couplings", "method": {"name": "r²SCAN+rVV10", "program": "dft", "known_error": "In our tests on 74 crystals, 83 quadrupole couplings of various elements lay typically 10% from the measured ones, and within 25% four times in five, though small ones can be far off."}, "notes": ["The gradients are for atoms at rest. Vzz is the tensor's principal value of largest size. A coupling is the size of eQVzz/h, for the isotope's tabulated quadrupole moment Q (Stone, IAEA, INDC(NDS)-0833, 2021). A site's number counts its element's sites in the structure's order.", "Spin–orbit coupling is left out, which can move the gradients at and beside Hf. In our tests it moved some heavy elements' by next to nothing, and Bi's in Bi₂Se₃ by over half.", "The remaining notes are on the crystal's structure and ground state.", "The gap in r²SCAN+rVV10 is typically 20 to 30% too narrow, by our tests."], "structure": {"cell": {"a": 8.32, "c": 24.444}, "sites": [["Cs", "9d", 0.5, 0, 0.5], ["La", "9e", 0.5, 0, 0], ["Hf", "3a", 0, 0, 0], ["S", "6c", 0, 0, 0.2699], ["S", "18h", 0.1501, 0.8499, 0.0586]], "relaxed_in": "r²SCAN+rVV10", "starting_structure": "a calculated one from the Alexandria database"}, "values": {"sites": {"Cs": {"Vzz_1e21_V_per_m2": -14.6, "asymmetry": 0.19, "isotope": "133Cs", "quadrupole_coupling_size_MHz": 1.21, "highest_NQR_line_MHz": 0.259}, "La": {"Vzz_1e21_V_per_m2": 9.86, "asymmetry": 0.12, "Vzz_axis": "at 82° to its shortest bond (to S)", "isotope": "139La", "quadrupole_coupling_size_MHz": 49.1, "highest_NQR_line_MHz": 10.5}, "Hf": {"Vzz_1e21_V_per_m2": 3.08, "asymmetry": 0.0, "isotope": "177Hf", "quadrupole_coupling_size_MHz": 251, "highest_NQR_line_MHz": 53.8}, "S1": {"Vzz_1e21_V_per_m2": 1.43, "asymmetry": 0.0, "isotope": "33S", "quadrupole_coupling_size_MHz": 2.41, "highest_NQR_line_MHz": 1.2}, "S2": {"Vzz_1e21_V_per_m2": 2.51, "asymmetry": 0.38, "isotope": "33S", "quadrupole_coupling_size_MHz": 4.2, "highest_NQR_line_MHz": 2.15}}}, "ground_state": {"method": "r²SCAN+rVV10", "program": "dft", "energy_above_hull_meV_per_atom": 40, "magnetic_order": "none"}, "notes_on_the_results": {"notes": ["Among the atoms of La, Vzz lies along 3 different directions."]}, "run_times": {"this_property": ["r²SCAN+rVV10 single point with electric field gradients (15 atoms, 108 k-points): 45 s on 4 vCPUs (Intel Xeon)."]}}